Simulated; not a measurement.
{"formula": "Bi3InO6", "space_group": "R-3", "property": "surface energy and band edges", "of": {"face": "(1 0 -1 1)", "terminations": ["O, with Bi at 0.33 Å beneath it as cut", "Bi, with 2 O at 0.31 Å beneath it as cut"]}, "method": {"name": "r²SCAN on a slab", "program": "dft"}, "notes": ["The slab's two sides differ, so its energy and stress are their means, and any pair of numbers is in the order of the terminations.", "The slab is bare and stoichiometric. A learned potential (PET-OMat) chose its cut.", "The values leave out spin–orbit coupling.", "The remaining notes are on the crystal's structure and ground state.", "With spin–orbit coupling a gap in r²SCAN is usually too narrow, so it needn't be nearer the real one than the gap without."], "caution": "Some of these results are doubtful; see the notes after them.", "values": {"mean_surface_energy_J_per_m2": null, "ionisation_energy_eV": null, "electron_affinity_eV": null}, "structure": {"cell": {"a": 10.327, "c": 10.749}, "sites": [["Bi", "18f", 0.05, 0.2571, 0.2031], ["In", "3a", 0, 0, 0], ["In", "3b", 0, 0, 0.5], ["O", "18f", 0.0202, 0.1725, 0.8715], ["O", "18f", 0.0562, 0.2017, 0.3936]], "relaxed_in": "r²SCAN", "starting_structure": "a calculated one from the Alexandria database", "slab": {"atoms": 60, "thickness_A": 20.6, "surface_cell": {"a": 6.96, "b": 6.96, "gamma": 95.9}}}, "ground_state": {"method": "r²SCAN", "program": "dft", "energy_above_hull_meV_per_atom": 59, "magnetic_order": "none"}, "notes_on_the_results": {"notes": ["As cut, the slab has an electric field inside, from a polar cut or from charge that passes between its sides, and it wasn't relaxed. Another termination of this face needn't have one. Such a field tilts a slab's levels, and makes its energy depend on its thickness. So its figures are unreliable, and none is given as a value.", "The cut breaks 8.3 Bi–O (2.14 to 2.42 Å) and 2.1 In–O (2.19 Å) bonds per nm², besides 4.2 Bi–O (2.72 to 2.86 Å) contacts, for the two new faces together.", "The remaining notes are on the crystal's structure and ground state.", "Without spin–orbit coupling, a wide gap in r²SCAN of an oxide of Bi is typically within about 10% of the measured edge of absorption."], "on_the_method": {"known_error": "None applies, since it gives no value."}}, "run_times": {"this_property": ["The learned potential PET-OMat, first guess at the structure, which DFT may not use (20 atoms): 10 s on 4 vCPUs (AMD EPYC).", "The learned potential PET-OMat, screening and relaxations of candidate slabs, 4 runs (at most 128 atoms): from 1.7 min (1 face) to 5.3 min (14 faces) on 16 vCPUs, summing to 11 min.", "r²SCAN relaxation in a fixed cell, 4 runs (cell with vacuum): from 32 s (60 atoms, 6 k-points, 8 steps) to 2.8 min (160 atoms, 3 k-points, 8 steps) on 16 vCPUs, summing to 5.5 min.", "r²SCAN single point, 10 runs: from 23 s (60 atoms, 9 k-points, cell with vacuum) to 4.8 min (60 atoms, 64 k-points, cell with vacuum) on 16 vCPUs, summing to 16 min.", "r²SCAN single point, 4 runs (20 atoms): from 9 s to 28 s (both of those: 36 k-points) on 4 vCPUs, summing to 60 s.", "r²SCAN single point with band energies (160 atoms, 3 k-points, bands at 11 k-points, cell with vacuum): 1.8 min on 16 vCPUs (AMD EPYC).", "r²SCAN single point with band energies, 2 runs (20 atoms, bands at 1 k-point): 5 s (3×3×3 k-mesh) and 8 s (54 k-points) on 4 vCPUs (AMD EPYC).", "HSE06 single point with band energies (20 atoms, 54 k-points, bands at 3 k-points): 30 s on 16 vCPUs (AMD EPYC).", "HSE06 single point (100 atoms, 2 k-points, cell with vacuum): 4.8 min on 16 vCPUs (Intel Xeon).", "Together these used 10 vCPU-hours.", "These runs were for 5 cuts of its faces together."]}}